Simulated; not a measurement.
{"title": "Electromigration: the electrons' wind on Ta as it jumps into a vacancy of Al3Ta", "method": "Plane-wave PAW DFT, at 570 eV with a Fermi–Dirac smearing of 0.1 eV and no spin–orbit coupling, in a cell of 128 sites at the cold lattice. r²SCAN relaxed this named jump's ends, from shaken starts, and its path, by a nudged elastic band of five images that also tried three routes to the side, and searched its start and top for lower electronic states. Other routes through the crystal weren't searched here. On a spline through that band, and with no further relaxation, 19 images (half of them by symmetry) gave self-consistent Hamiltonians on 4×4×4 k-points, which the program projected on s, p and d orbitals on 2×2×2. The highest energy is that of a parabola through the top three. The wind is from our own script, and not from that program. It sets each Hamiltonian into the infinite crystal, solves for the scattered waves at the Fermi level (broadened by 0.06 eV) to all orders, fills them as a current would with one relaxation time for all, and sums their work on the atom and its yielding neighbours. Between images it interpolates the Hamiltonians by a cubic, and takes more points of that wherever the force peaks. PBEsol, RPBE and LAK take the same path, scaled to each one's own volume of the crystal, and start from the same spin state. This is a jump in the bulk, whereas atoms in a thin line mostly move along its boundaries and faces. LAK's energies aren't given.", "our tests": "From cells of 64 sites to ones of 108 or 125, r²SCAN's K changed by 1 to 11% for the own atoms of Al, Cu and Mo, by 9 µΩ·cm (over half of a value near zero) for Rh's, and by 40% for Ni in NiAl. From about 100 sites to twice as many, it changed by 7% for that jump and by 4% for one of Al in CuAl2. Twice as many images changed it by 2% or less for Mn in Cu and Nb in Al3Nb, by 3 and 12 µΩ·cm (17% and nearly all, of values near zero) for Ir in IrAl and Rh in RhSi, and by 6 to 48% for Co in Cu, Rh, Ir, W and Co2Si, whose electronic state seems to switch on the way. A band of 11 images changed it by at most 5% in five crooked jumps, and twice the broadening raised Mo's by 11%. On unrelaxed jumps in PBEsol, a rough second route through the program's own linear response gave the force at the top within about 15% in Cu and Al and 35% in Mo. The single relaxation time is untested, and matters most where electrons and holes nearly cancel.", "lab check": "This method missed its lab check. Against 14 firmly measured effective charges times resistivities, nearly all in noble or simple metals, the main method had the wrong sign in 1 (sodium, whose cold cell distorted), and erred by a factor of 1.7 on average, with a wrong sign counted as tenfold. Against 14 less certain ones it had the wrong sign in 4, and the factor was 3.3. In transition metals its sign was wrong in 3 of 4. Most measurements include the direct force, and laboratories differ severalfold. We found none for Ru, Mo, Rh, Ir, W or a compound.", "host": {"formula": "Al3Ta", "structure": "D022", "space group": "I4/mmm (139)", "a, b and c in r²SCAN, Å": [3.835, 3.835, 8.505]}, "jump": {"sites": "from the Ta site to another", "length, Å": 3.84, "in units of a, b and c": [0.0, -1.0, 0.0], "its path, in r²SCAN": "With its copies this jump leads only within layers. The path bends 1.2 Å off the straight line."}, "result": {"about": "K is the current's work over the whole jump, divided by the jump's length, the charge e and the current density. It's negative where the atom is pushed along the electrons' flow, towards the anode, and K over the metal's resistivity is the wind's part of this jump's effective charge Z*. The field's direct force isn't in it. An element's measured Z* combines all the jumps that carry it through the crystal, and a solute's also has the flow of vacancies around it.", "the wind's coefficient K, in µΩ·cm, for a current along the jump": {"r²SCAN": -530, "PBEsol": -543, "RPBE": -592, "LAK": -572}, "K with the Fermi level 0.05 eV lower and higher, in r²SCAN": [-398, -676], "direction": "As calculated, with the current along the jump, the wind pushes it along the electrons' flow in each method, and their range is 11% of their mean. K's real sign may be the opposite, since this method often had the wrong sign against the few, uncertain measurements in transition metals. This record's doubts may reach the sign too.", "the size of its mean force at 10 MA/cm², in r²SCAN, eV/µm": 0.53, "the highest energy over the start, with no current, eV": {"r²SCAN": 7.81, "PBEsol": 7.56, "RPBE": 7.08}, "rates": {"about": "The common logarithm of (kT/h) exp(−E/kT), per second, for this jump once the vacancy is there, with the highest energy as E. The prefactor is assumed, so it may be a power of ten or two off. In our tests, larger cells changed such barriers by up to 7%, or by up to about 2.5 powers of ten at 105 °C.", "105 °C": {"r²SCAN": -91.2, "PBEsol": -87.9, "RPBE": -81.5}, "400 °C": {"r²SCAN": -45.3, "PBEsol": -43.5, "RPBE": -39.9}}}, "along the path, in r²SCAN": {"the atom's progress along the jump at each image, Å": [0.02, 0.09, 0.19, 0.32, 0.51, 0.74, 1.01, 1.3, 1.6, 1.91, 2.23, 2.54, 2.83, 3.1, 3.33, 3.52, 3.65, 3.75, 3.82], "energy at each image, eV": [0.0, 0.3, 1.11, 2.41, 4.3, 6.02, 7.23, 7.7, 7.8, 7.81, 7.8, 7.7, 7.23, 6.02, 4.3, 2.41, 1.11, 0.3, 0.0], "K in each stretch between images, µΩ·cm (none where the atom advances under 0.08 Å, though the work there counts in the whole)": [null, 171, 175, 648, -2228, -2132, -437, -102, 203, 201, -101, -427, -2115, -2211, 641, 175, 177, null], "its nearest atoms in r²SCAN, Å": {"at the start": ["2 Al at 2.70", "2 Al at 2.72", "2 Al at 2.85", "4 Al at 2.86", "2 Al at 2.88"], "at the top": ["1 Al at 2.34", "1 Al at 2.36", "1 Al at 2.66", "1 Al at 2.67", "1 Al at 2.78"]}, "the whole defect's resistivity, µΩ·cm per at.%": {"by our script, with Ziman's formula, along the jump": {"at the start": 207.0, "at the middle image": 344.0}}}, "doubts": ["Some of these results are doubtful; see the notes after them."], "series": ["The electrons' wind on the host atoms in conductors for wiring"], "structures, in r²SCAN": {"crystal": {"primitive vectors, Å": [[0.0, -3.8354, 0.0], [-3.8354, 0.0, 0.0], [1.9177, -1.9177, -4.2526]], "atoms, Å": ["Ta 0 0 0", "Al -1.9177 -1.9177 0", "Al 0 -1.9177 -2.1263", "Al -1.9177 -3.8354 -2.1263"], "supercell, in primitive vectors": [[1, -1, 2], [-1, -3, -2], [3, -3, -2]]}, "the jump's two sites, Å": [[0.0, 0.0, 0.0], [-0.0, -3.8354, 0.0]], "the atom and its nearest at the start, from its first site": ["Ta 0 -0.017 0", "Al 1.832 -2.004 0", "Al -1.831 -2.005 0", "Al 1.918 1.913 0", "Al -1.918 1.913 0", "Al 0 -1.904 2.137", "Al 0 -1.904 -2.137", "Al 1.925 -0.003 2.117", "Al -1.925 -0.003 2.117", "Al 1.924 -0.003 -2.117", "Al -1.925 -0.003 -2.117", "Al 0 1.911 -2.133", "Al 0 1.911 2.134", "Ta 3.828 -0.008 0", "Ta -3.827 -0.009 0", "Ta 0 3.835 0", "Al 0 0 4.24", "Al 0 -0.001 -4.24"], "the atom and its nearest at the top, from its first site": ["Ta -1.007 -1.923 0.584", "Al -2.331 -1.917 -1.349", "Al 0.28 -1.916 2.561", "Al -1.893 -3.868 2.172", "Al -1.891 0.03 2.17", "Al 1.733 -1.918 0.106", "Al 0.05 -1.918 -2.072", "Al -3.746 -1.918 2.033", "Ta -3.82 -3.819 -0.076", "Ta -3.82 -0.017 -0.076", "Al -1.889 -4.086 -2.215", "Al -1.89 0.253 -2.215", "Ta -1.892 -1.918 4.263", "Al -1.792 -5.641 0.021", "Al -1.793 1.806 0.02", "Al 1.972 -3.86 2.144", "Al 1.974 0.026 2.145", "Al 0.013 -5.772 2.139", "Al 0.013 1.936 2.139", "Al 0.025 -3.847 4.356", "Al 0.026 0.012 4.358"]}, "notes_on_the_results": {"doubts": ["Our script's resistivity of the defect at rest is 120% above that of the program's own solver, so its models or its single relaxation time may not suit this case.", "This crystal has few carriers, and our tests were in good metals, so K may be far off.", "Another atom moves 1.4 Å from its site on the way."]}, "run_times": ["r²SCAN relaxation of the perfect crystal (4 atoms): 15 s on 8 vCPUs (AMD EPYC).", "r²SCAN relaxations and nudged elastic band in the DFT code (127 atoms): 7,768 s on 16 vCPUs (Intel Xeon).", "r²SCAN single points along a jump, with their models in local orbitals, in the DFT code (127 atoms): 3,679 s on 32 vCPUs (Intel Xeon).", "PBEsol stresses of the perfect crystal, for its volume, in the DFT code (4 atoms): 20 s on 8 vCPUs (AMD EPYC).", "PBEsol single points along a jump, with their models in local orbitals, in the DFT code (127 atoms): 5,023 s on 32 vCPUs (Intel Xeon).", "RPBE stresses of the perfect crystal, for its volume, in the DFT code (4 atoms): 20 s on 8 vCPUs (AMD EPYC).", "RPBE single points along a jump, with their models in local orbitals, in the DFT code (127 atoms): 5,506 s on 32 vCPUs (AMD EPYC 9755).", "LAK stresses of the perfect crystal, for its volume, in the DFT code (4 atoms): 43 s on 8 vCPUs (AMD EPYC).", "LAK single points along a jump, with their models in local orbitals, in the DFT code (127 atoms): 3,306 s on 32 vCPUs (AMD EPYC).", "r²SCAN residual resistivity in the DFT code (127 atoms): 179 s on 16 vCPUs (AMD EPYC)."]}